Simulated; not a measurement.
{"material": "AlN with Y on 25% of the cation sites, with the dopants in quasi-random arrangement 4, stress-free", "wanted": "its permittivity, stiffness and piezoelectric constants", "series": ["AlN with 12 Y on cation sites, in a cell of 48 formula units, stress-free: the dopants' arrangement changes", "AlN with 12 X on cation sites, in a cell of 48 formula units, with the dopants in quasi-random arrangement 4, stress-free: the element X changes", "AlN with n Y on cation sites, in a cell of 48 formula units, with the dopants in quasi-random arrangement 4, stress-free: the number n changes"], "method": "Plane-wave PAW DFT in our DFT code, at 0 K, in a neutral periodic cell of 48 formula units, Al36Y12N48, with a smooth cutoff centred at 570 eV (510 in HSE06). Structures were searched with the learned potential PET-MAD, and relaxed on the forces of r²SCAN+rVV10. The cations are in one fixed quasi-random arrangement. The cell's a and c are relaxed, and it keeps its hexagonal shape. Values in r²SCAN, PBEsol, LDA and HSE06 are each relaxed again in that functional, on its own lattice. Gaps are between the last filled and the first empty level on four k-points that include Γ, after a search for lower electronic states. Optical permittivities and Born charges are by perturbation theory, on k-points that our DFT code refines. The ions' harmonic response, the stiffness and the Berry phases are by finite differences on the k-point (¼, ¼, ¼), and in HSE06 on those four points.", "definitions": "Permittivities are relative and at fixed strain, stiffnesses are at fixed field, and piezoelectric constants are the proper ones. All are those of one domain, with no part from moving walls, hopping defects or a change of phase. Axis 3 is c, from a cation to the anion that it bonds along c, and the tensors are averaged about it. d33f = e33/C33 and e31f = e31 − e33·C13/C33 are a clamped film's, kt² = e33²/(e33² + ε₀·ε33·C33), and the sound speed is the longitudinal one at open circuit. The effective polar frequency is that at which one vibration with all the Born charges' strength would give the ions' part of the permittivity. The shifts are means along axis 3, for a field or a strain along it, and linearity is tested only there. Coordinations are Hoppe's effective ones.", "known_errors": ["Mean errors of r²SCAN+rVV10 against measurements at room temperature, with marks that were set beforehand: undoped wurtzites' stiffness, 5% on 15 values (mark 10%); undoped wurtzites' piezoelectric constants, 17% on 6 values (mark 20%); undoped wurtzites' static permittivity, 8% on 5 values (mark 15%); AlScN's stiffness, 5% on 14 values (mark 10%) and 8% on 6 changes with doping (mark 50%); AlScN's piezoelectric constants e, 10% on 11 values (mark 20%) and 22% on 2 changes with doping (mark 50%); AlScN's piezoelectric constants d, 13% on 7 values (mark 30%); d33 in wurtzite alloys other than AlScN, 57% on 4 values (mark 30%), which misses; their gain in d33, 37% on 6 changes with doping (mark 50%); AlN alloys' coupling, 36% on 7 values (mark 30%) and 65% on 2 changes with doping (mark 50%), which misses; AlN alloys' sound speed, 6% on 5 values (mark 7%) and 20% on 3 changes with doping (mark 50%); AlN alloys' static permittivity, 19% on 8 values (mark 20%); wurtzites' optical permittivity, 12% on 11 values (mark 10%) and 37% on 5 changes with doping (mark 50%), which misses.", "For AlN and its alloys alone, the sizes were off by these amounts: static permittivity −35 to +15% (9 values); constants e −13 to +24% (14 values); constants d −22 to +28% (9 values); coupling −4 to +94% (7 values); stiffness −16 to +14% (19 values); optical permittivity −6 to −3% (3 values).", "Most alloys' measured values are films' or resonators', and laboratories differ by up to about half, so that error may not all be the method's. Strained films, GaN's piezoelectric constants and hosts other than AlN, GaN and ZnO weren't checked against measurements.", "Against denser k-meshes, in three alloys, the semilocal permittivities, stiffnesses and e33 moved by 0.2% at most, and the shears' e by under 2%.", "In 8 polar cells VASP, along our DFT code's patterns of shifts, differed on average by 12.6% in the ions' part of ε33, 1.2% in e33 and 0.3% in C33.", "In 12 nitride alloys, the standard deviation between two or three quasi-random arrangements was 0 to 8% in e33, 1 to 12% in d33f and 0 to 5% in ε33."], "phases": {"wurtzite": {"static_permittivity_33": {"r²SCAN+rVV10": 12.58, "r²SCAN": 12.66, "PBEsol": 13.39, "LDA": 13.07, "HSE06": 12.59}, "static_permittivity_11": {"r²SCAN+rVV10": 9.87, "r²SCAN": 9.9, "PBEsol": 10.41, "LDA": 10.23, "HSE06": 9.67}, "optical_permittivity_33": {"r²SCAN+rVV10": 5.06, "r²SCAN": 5.04, "PBEsol": 5.56, "LDA": 5.48, "HSE06": 4.86}, "optical_permittivity_11": {"r²SCAN+rVV10": 4.96, "r²SCAN": 4.94, "PBEsol": 5.42, "LDA": 5.36, "HSE06": 4.75}, "e33_C_per_m2": {"r²SCAN+rVV10": 1.96, "r²SCAN": 1.89, "PBEsol": 2.1, "LDA": 2.17, "HSE06": 2.0}, "e31_C_per_m2": {"r²SCAN+rVV10": -0.73, "r²SCAN": -0.71, "PBEsol": -0.76, "LDA": -0.79, "HSE06": -0.73}, "e15_C_per_m2": {"r²SCAN+rVV10": -0.37, "r²SCAN": -0.36, "PBEsol": -0.38, "LDA": -0.4, "HSE06": -0.35}, "d33_pm_per_V": {"r²SCAN+rVV10": 12.4, "r²SCAN": 11.9, "PBEsol": 15.3, "LDA": 15.2, "HSE06": 13.0}, "d31_pm_per_V": {"r²SCAN+rVV10": -5.1, "r²SCAN": -4.9, "PBEsol": -6.1, "LDA": -6.1, "HSE06": -5.2}, "d15_pm_per_V": {"r²SCAN+rVV10": -4.2, "r²SCAN": -4.0, "PBEsol": -4.6, "LDA": -4.7, "HSE06": -3.9}, "d33f_pm_per_V": {"r²SCAN+rVV10": 7.78, "r²SCAN": 7.54, "PBEsol": 9.16, "LDA": 9.03, "HSE06": 8.06}, "e31f_C_per_m2": {"r²SCAN+rVV10": -1.63, "r²SCAN": -1.56, "PBEsol": -1.8, "LDA": -1.88, "HSE06": -1.67}, "thickness_coupling_kt2_percent": {"r²SCAN+rVV10": 12.0, "r²SCAN": 11.3, "PBEsol": 14.0, "LDA": 14.5, "HSE06": 12.6}, "C33_GPa": {"r²SCAN+rVV10": 252, "r²SCAN": 251, "PBEsol": 230, "LDA": 241, "HSE06": 248}, "C11_GPa": {"r²SCAN+rVV10": 288, "r²SCAN": 287, "PBEsol": 272, "LDA": 284, "HSE06": 289}, "C12_GPa": {"r²SCAN+rVV10": 139, "r²SCAN": 136, "PBEsol": 135, "LDA": 143, "HSE06": 139}, "C13_GPa": {"r²SCAN+rVV10": 115, "r²SCAN": 113, "PBEsol": 114, "LDA": 121, "HSE06": 116}, "C44_GPa": {"r²SCAN+rVV10": 89, "r²SCAN": 89, "PBEsol": 83, "LDA": 86, "HSE06": 91}, "sound_speed_along_c_km_per_s": {"r²SCAN+rVV10": 8.54, "r²SCAN": 8.51, "PBEsol": 8.26, "LDA": 8.38, "HSE06": 8.5}, "gap_eV": {"r²SCAN+rVV10": 3.35, "r²SCAN": 3.4, "PBEsol": 2.92, "LDA": 2.87, "HSE06": 4.2}, "lattice_constants_A": {"r²SCAN+rVV10": [3.288, 5.104], "r²SCAN": [3.292, 5.117], "PBEsol": [3.293, 5.096], "LDA": [3.268, 5.053], "HSE06": [3.29, 5.097]}, "what_explains_them_in_r²SCAN+rVV10": {"c_over_a": 1.552, "mean_u": 0.3914, "least_and_most_buckling_of_a_column_A": [0.2, 0.7], "volume_per_cation_site_A3": 23.9, "density_g_per_cm3": 3.924, "by_element": {"Al": {"coordination": 3.9, "bond_A": 1.914, "bader_charge_e": 2.49, "born_charge_11_33_e": [2.6, 2.71], "shift_against_N_pm_per_MV_per_cm": 0.28, "shift_against_N_pm_per_percent_of_strain": 0.87}, "Y": {"coordination": 4.0, "bond_A": 2.22, "bader_charge_e": 1.97, "born_charge_11_33_e": [3.24, 3.36], "shift_against_N_pm_per_MV_per_cm": 0.49, "shift_against_N_pm_per_percent_of_strain": 2.31}, "N": {"coordination": 3.5, "bond_A": 1.943, "bader_charge_e": -2.36, "born_charge_11_33_e": [-2.76, -2.87]}}, "largest_shear_stress_that_the_held_shape_leaves_GPa": 2.2, "effective_polar_frequency_11_33_per_cm": [565, 477], "ions'_part_of_the_permittivity_33": {"linear": 7.52, "between fields of ±1 MV/cm": 7.5}, "with_the_ions_clamped": {"e33_C_per_m2": -0.5, "C33_GPa": 376}, "ions'_part_of_e33_C_per_m2": {"linear": 2.46, "between strains of ±0.5%": 2.46}}}}, "changes": {"from": "AlN with Y on 25% of the cation sites, stress-free", "the wurtzite phase's static permittivity along c": {"r²SCAN+rVV10": 0.09, "r²SCAN": 0.1, "PBEsol": 0.05, "LDA": 0.03, "HSE06": 0.1, "methods_agree_on_the_sign": "too close to tell"}, "the wurtzite phase's e33, in C/m²": {"r²SCAN+rVV10": 0.04, "r²SCAN": 0.03, "PBEsol": 0.05, "LDA": 0.04, "HSE06": 0.06, "methods_agree_on_the_sign": "yes"}, "the wurtzite phase's d33 with its plane clamped, in pm/V": {"r²SCAN+rVV10": 0.48, "r²SCAN": 0.43, "PBEsol": 0.6, "LDA": 0.56, "HSE06": 0.57, "methods_agree_on_the_sign": "yes"}, "the wurtzite phase's thickness coupling kt², in %": {"r²SCAN+rVV10": 0.8, "r²SCAN": 0.6, "PBEsol": 1.0, "LDA": 1.0, "HSE06": 1.0, "methods_agree_on_the_sign": "yes"}, "the wurtzite phase's C33, in GPa": {"r²SCAN+rVV10": -11, "r²SCAN": -11, "PBEsol": -10, "LDA": -10, "HSE06": -12, "methods_agree_on_the_sign": "yes"}}, "r²SCAN+rVV10_structure_of_the_wurtzite_phase": {"cell_A": [[9.864, 0.0, 0.0], [0.0, 11.39, 0.0], [0.0, 0.0, 10.209]], "fractional_positions": {"Al": "0.9981 0.0019 0.9923; 0.1536 0.2517 0.0033; 0.0073 0.1643 0.2438; 0.1682 0.4234 0.2566; 0.9993 0.9920 0.5053; 0.0081 0.1680 0.7540; 0.1617 0.4160 0.7522; 0.0031 0.4952 0.9991; 0.1536 0.7544 0.9971; 0.0085 0.6599 0.2481; 0.1675 0.9227 0.2553; 0.0101 0.5069 0.5018; 0.1631 0.7515 0.4967; 0.0058 0.6646 0.7495; 0.1533 0.9110 0.7438; 0.3261 0.1660 0.2604; 0.4792 0.4117 0.2700; 0.3288 0.9928 0.5131; 0.4838 0.2532 0.5136; 0.3167 0.1712 0.7496; 0.4870 0.4256 0.7469; 0.5003 0.7562 0.9865; 0.3243 0.6649 0.2578; 0.3238 0.5104 0.5070; 0.4954 0.7482 0.5144; 0.3259 0.6796 0.7449; 0.5061 0.9097 0.7556; 0.6789 0.9984 0.0034; 0.8536 0.2476 0.9991; 0.8606 0.4101 0.2538; 0.8467 0.2505 0.5048; 0.8530 0.4180 0.7516; 0.8426 0.7469 0.9879; 0.8407 0.7454 0.5132; 0.6694 0.6697 0.7505; 0.8383 0.9105 0.7582", "Y": "0.1555 0.2530 0.4843; 0.3150 0.9900 0.9805; 0.4864 0.2497 0.9940; 0.3206 0.5219 0.9964; 0.4863 0.9082 0.2444; 0.6750 0.1916 0.2479; 0.6705 0.9982 0.4949; 0.6736 0.1744 0.7432; 0.6780 0.4983 0.9921; 0.6652 0.6565 0.2471; 0.8573 0.9064 0.2380; 0.6742 0.4815 0.4963", "N": "0.0284 0.0124 0.1752; 0.1668 0.2563 0.2115; 0.9702 0.1424 0.4282; 0.1684 0.4427 0.4408; 0.9969 0.0030 0.6929; 0.1619 0.2535 0.6993; 0.0028 0.1614 0.9396; 0.1501 0.4073 0.9387; 0.0103 0.5010 0.1881; 0.1651 0.7536 0.1939; 0.9992 0.6658 0.4397; 0.1645 0.9167 0.4460; 0.0055 0.5053 0.6896; 0.1607 0.7517 0.6823; 0.0053 0.6569 0.9368; 0.1272 0.9014 0.9246; 0.3128 0.0129 0.1988; 0.4691 0.2594 0.2082; 0.3476 0.1498 0.4495; 0.4669 0.4108 0.4566; 0.3284 0.9966 0.7081; 0.4716 0.2617 0.7020; 0.2992 0.1730 0.9313; 0.4914 0.4274 0.9270; 0.3293 0.5032 0.2138; 0.4746 0.7265 0.1677; 0.3326 0.6717 0.4472; 0.4785 0.9038 0.4630; 0.3233 0.5112 0.7002; 0.4991 0.7466 0.6998; 0.3247 0.7085 0.9257; 0.5224 0.9171 0.9458; 0.6721 0.0022 0.1959; 0.8717 0.2613 0.1798; 0.6646 0.2017 0.4801; 0.8769 0.4026 0.4377; 0.6720 0.9807 0.7090; 0.8660 0.2622 0.6872; 0.6909 0.1628 0.9671; 0.8596 0.4032 0.9340; 0.6692 0.4598 0.2306; 0.8551 0.7237 0.1691; 0.6670 0.6804 0.4641; 0.8557 0.8975 0.4554; 0.6735 0.4973 0.7194; 0.8411 0.7459 0.7023; 0.6698 0.6869 0.9370; 0.8384 0.9145 0.9517"}}, "run_times": ["one phase's search with PET-MAD, and its r²SCAN+rVV10 relaxations in our DFT code, 2 runs (96 atoms): 115 to 168 s each on 8 vCPUs (AMD EPYC).", "r²SCAN+rVV10 relaxations and responses to fields and strains, for 1 phase, in our DFT code (96 atoms): 2,723 s on 16 vCPUs (Intel Xeon).", "the phases relaxed again in r²SCAN, in our DFT code, with steps from PET-MAD (96 atoms): 36 s on 8 vCPUs (AMD EPYC).", "r²SCAN relaxations and responses to fields and strains, for 1 phase, in our DFT code (96 atoms): 561 s on 16 vCPUs (Intel Xeon).", "the phases relaxed again in PBEsol, in our DFT code, with steps from PET-MAD (96 atoms): 29 s on 8 vCPUs (AMD EPYC).", "PBEsol relaxations and responses to fields and strains, for 1 phase, in our DFT code (96 atoms): 1,703 s on 16 vCPUs (Intel Xeon).", "the phases relaxed again in LDA, in our DFT code, with steps from PET-MAD (96 atoms): 100 s on 8 vCPUs (Intel Xeon).", "LDA relaxations and responses to fields and strains, for 1 phase, in our DFT code (96 atoms): 393 s on 16 vCPUs (Intel Xeon).", "HSE06 relaxations and responses to fields and strains, for 1 phase, in our DFT code (96 atoms): 6,571 s on 16 vCPUs (Intel Xeon)."]}